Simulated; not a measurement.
{"formula": "La2Co9Al", "space_group": "Cmmm", "property": "magnetocrystalline anisotropy and orbital moments", "method": {"name": "r²SCAN with spin–orbit coupling, in the projected form, by second variation, summed by tetrahedra, without the spins' canting", "program": "dft", "known_error": "On 20 ferromagnetic metals in our tests, given their measured structures and orders, it had the measured easy direction for 16 and the anisotropy constant within a factor of two for 10, but another order can reverse its sign. r²SCAN has no unique form for spins that can tilt. On 60 random magnets with small cells, in the DFT code but with smearing, older PAW data and coarser k-meshes, the spin–orbit part in its multicollinear form, which we trust less, differed from the projected form's by a median of 21%, and had the other sign for 6."}, "notes": ["The anisotropy is for 0 K, and includes the dipolar energy. We haven't tested the orbital moments against measurements.", "An element's sites are numbered as they come in the structure.", "The remaining notes are on the crystal's structure and ground state.", "r²SCAN puts the magnetic metals Cr, Fe and Co too low in energy beside many of their compounds, so one that has been made can seem unstable, most of all where that element is among its competing phases.", "r²SCAN can give a metal moments that are too large, or that the real one lacks, and can choose the wrong order."], "caution": "Some of these results are doubtful; see the notes after them.", "values": {"anisotropy_constant_MJ_per_m3": 0.0054, "anisotropy_energy_meV_per_magnetic_atom": 0.0007, "hard_axis": "b", "direction_is_clear_of_the_k_point_error": false, "spin_magnetisation_T": 0.87, "orbital_moments_μB": {"spins along a": {"La": -0.02, "Co1": 0.089, "Co2": 0.094, "Co3": 0.083, "Co4": 0.078, "Al": -0.004}, "spins along c": {"La": -0.022, "Co1": 0.126, "Co2": 0.077, "Co3": 0.076, "Co4": 0.099, "Al": -0.005}}}, "structure": {"cell": {"a": 4.984, "b": 9.17, "c": 7.923}, "sites": [["La", "4k", 0, 0, 0.2354], ["Co", "2b", 0.5, 0, 0], ["Co", "4e", 0.25, 0.25, 0], ["Co", "4f", 0.25, 0.25, 0.5], ["Co", "8n", 0, 0.3058, 0.2482], ["Al", "2c", 0.5, 0, 0.5]], "relaxed_in": "r²SCAN", "starting_structure": "a guess, made by putting other elements into another crystal's structure, and relaxing or resizing it with learned potentials"}, "ground_state": {"method": "r²SCAN", "program": "dft", "energy_above_hull_meV_per_atom": 84, "magnetic_order": "ferromagnetic"}, "notes_on_the_results": {"notes": ["Spin–orbit coupling is added to the collinear state by second variation. In r²SCAN the spin moments within atomic spheres are La −0.20, Co1 1.68, Co2 1.82, Co3 1.81, Co4 1.73, Al −0.05 μB.", "The easiest direction comes out as a. Spins along c cost 0.0007 meV per magnetic atom more, and along b, the hardest, 0.2041. The barrier between the first two is K = 0.005 MJ/m³, to within about 0.085 from the k-points and how they are summed. K is too near its error, so which direction is easier isn't settled.", "In meV per magnetic atom, the energy along c less that along a is made of −0.0131 from spin–orbit coupling in second variation with smearing, +0.0215 from removing the smearing and −0.0077 from the dipolar fields between the atoms (without a sample's shape). Half the change in each element's spin–orbit energy is La −0.0373, Co +0.0274, Al +0.0001. That splits what two elements cause together equally between them, and would add up to the first part if second order were exact. The shares leave out what removing the smearing adds, so they are at best a rough guide to which element causes the anisotropy.", "Orbital moments are means over a site's atoms, projected on orthogonalised (Löwdin) atomic orbitals, in second variation, and positive where parallel to the atom's spin.", "The anisotropy field 2|K|/M would be 0.0156 T and the hardness 0.09, but no field, magnetic hardness or energy product is given as a value, since K's sign isn't settled.", "The elements' parts nearly cancel, so second variation may be far off a self-consistent result.", "The dipolar part is summed over the spin density of the run without spin–orbit coupling. It leaves out each atom's field on itself, taking an atom to be all the points that lie nearest to it. With touching spheres as the atoms, it would be −0.0085 meV per magnetic atom, in place of −0.0077.", "In its projected form, r²SCAN sees the spin density only along the direction that is being tested, so a tilt of the spins away from that direction has no exchange field. Symmetry lets the spins cant when they lie along some of these directions. The projected form leaves out the energy of that canting, which can exceed the whole anisotropy, and reverse its sign.", "The finest k-mesh has 6,912 points. The directions' energies are summed on it by tetrahedra, which have no smearing but converge more slowly with the k-mesh. The density, the spin and orbital moments and the elements' shares have a Gaussian smearing of 0.1 eV. The PAW data and the cutoff, of 561 eV, are the defaults of the DFT code."]}, "run_times": {"this_property": ["r²SCAN single point (12 atoms, 256 k-points, spin-polarised): 59 s on 8 vCPUs (Intel Xeon).", "NumPy and SciPy, dipolar sum over the spin density: 7 s on 8 vCPUs (Intel Xeon).", "r²SCAN single point with force-theorem magnetic anisotropy, continued from the converged state, 2 runs (12 atoms, 256 k-points, spin-polarised): 5.4 min (2,048-point k-mesh for the non-self-consistent bands) and 12 min (6,912-point k-mesh for the non-self-consistent bands) on 8 vCPUs (Intel Xeon).", "Together these used 2.5 vCPU-hours."]}}